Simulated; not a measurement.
{"formula": "PtS2", "space_group": "P-3m1", "property": "the gap and the moments in a hybrid functional", "method": {"name": "a hybrid functional, starting from the crystal as relaxed in r²SCAN+rVV10", "program": "dft", "settings": {"hybrid": "r2SCAN0"}, "run_in": "r²SCAN0", "as_run": ["The DFT code calculated the crystal as relaxed in r²SCAN+rVV10, with no atom moved, in r²SCAN0, which has 25% exact exchange at every range, with the rest of exchange and correlation from r²SCAN."], "in_general": "Bands and any moments are made self-consistent in the hybrid from the ground state's magnetic order, with atoms held and without spin–orbit coupling. The less a crystal screens, the more exact exchange it needs. In our tests against 125 nonmagnetic solids' measured gaps, HSE06 was mostly nearer where PBE0 gave under 5 eV, which averaged 0.5 too wide. PBE0 was nearer above. Beyond 6.5 eV both fell short. The DFT code gives the levels and the moments, and our own scripts find the band edges among them."}, "notes": ["The DFT code calculated the crystal as relaxed in r²SCAN+rVV10, with no atom moved, in r²SCAN0, which has 25% exact exchange at every range, with the rest of exchange and correlation from r²SCAN."], "structure": {"cell": {"a": 3.552, "c": 5.127}, "sites": [["Pt", "1a", 0, 0, 0], ["S", "2d", "1/3", "2/3", 0.2391]], "relaxed_in": "r²SCAN+rVV10", "starting_structure": "a measured one from the Crystallography Open Database"}, "values": {"band_gap_by_r²SCAN0_in_eV": 1.97}, "notes_on_the_results": {"notes": ["Band gap (r²SCAN0): 1.97 eV, indirect, from Γ to a point near k = (0, 0.28, 0.29). The least direct gap is 2.37 eV, at a point near k = (0, 0.26, 0.28). r²SCAN+rVV10's own gap is 0.78 eV, from a point near k = (0, 0.17, 0.17) to a point near k = (0, 0.28, 0.29), and its least direct gap is 1.03 eV. Here k is in the reciprocal axes of the conventional cell."]}, "run_times": {"this_calculation": ["r²SCAN0 single point (3 atoms, 288 k-points): 14 s on 16 vCPUs (AMD EPYC).", "r²SCAN0 single point with band energies (3 atoms, 288 k-points, bands at 3 k-points): 34 s on 16 vCPUs (AMD EPYC).", "Together these used 13 vCPU-minutes."]}}